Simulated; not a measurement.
{"formula": "RbYGeS4", "space_group": "P2_1/m", "property": "effective masses", "method": {"name": "r²SCAN+rVV10 without spin–orbit coupling or phonons, as the bare bands' conductivity masses, averaged over each edge's carriers at 300 K", "program": "The DFT code and BoltzTraP2 26.3.1", "known_error": "In our tests against HSE06 with spin–orbit coupling, r²SCAN's mean masses were 8% off for the electrons of 12 semiconductors and 13% off for the holes of nine, which were mostly too light."}, "notes": ["A carrier's mass is the harmonic mean over directions.", "The distance to the next band is the least at one k-point, among the states within 0.1 eV of the edge.", "Coordinates of k are in the reciprocal axes of the conventional cell.", "The remaining notes are on the crystal's structure and ground state.", "The gap in r²SCAN+rVV10 is typically 20 to 30% too narrow, by our tests."], "values": {"electron_mass_mₑ": 0.88, "electron_masses_by_direction_mₑ": {"along b": 0.44, "along a": 0.88, "normal to the ab plane": 37}, "electron_density_of_states_mass_mₑ": 1.9, "effective_density_of_conduction_states_at_300_K_per_cm3": 6.3e+19, "conduction_bottom_at": "zone-boundary point k = (0.5, 0, 0)", "distance_to_the_next_conduction_band_eV": 0.32, "hole_mass_mₑ": 1.1, "hole_masses_by_direction_mₑ": {"along b": 0.39, "at 6° from a": 6.1, "at 6° from the normal to the ab plane": 10}, "hole_density_of_states_mass_mₑ": 2.3, "effective_density_of_valence_states_at_300_K_per_cm3": 8.7e+19, "valence_top_at": "Γ", "distance_to_the_next_valence_band_eV": 0.31}, "structure": {"cell": {"a": 6.428, "b": 6.647, "c": 8.896, "beta": 108.49}, "sites": [["Rb", "2e", 0.2437, 0.25, 0.4406], ["Y", "2e", 0.2722, 0.25, 0.9487], ["Ge", "2e", 0.7213, 0.25, 0.829], ["S", "2e", 0.9187, 0.25, 0.67], ["S", "2e", 0.9357, 0.25, 0.0765], ["S", "4f", 0.4896, 0.506, 0.7942]], "relaxed_in": "r²SCAN+rVV10", "starting_structure": "a calculated one from the Alexandria database"}, "ground_state": {"method": "r²SCAN+rVV10", "program": "dft", "energy_above_hull_meV_per_atom": 0, "magnetic_order": "none"}, "run_times": {"this_property": ["r²SCAN+rVV10 single point with band energies, 6 runs (14 atoms, 24 k-points): from 7 s (bands at 53 k-points) to 36 s (bands at 320 k-points) on 16 vCPUs, summing to 96 s.", "BoltzTraP2, band interpolation and Boltzmann transport (14 atoms, 4 bands, 745 irreducible k-points): 26 s on 4 vCPUs (Intel Xeon).", "Together these used 27 vCPU-minutes."]}}